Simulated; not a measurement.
{"formula": "BaSr2AlO4F", "space_group": "I4/mcm", "property": "point defect", "of": {"defect": "Si on Al's site"}, "method": {"name": "r²SCAN supercell at one k-point, searched from several starting structures in PBEsol, corrected for its size, and set against HSE06's band edges", "program": "VASP 6.6.1, with our DFT code for the band edges and the permittivity, and pydefect 0.10.1 for the correction", "known_error": "Twenty donors' levels were 0.15 eV from measured ones on average, but the seven deeper than 0.1 eV were 0.4 off and the worst 1.4; formation energies were 0.5 eV off for Schottky and Frenkel pairs, nearly all in halides, and a like calculation of neutral oxygen vacancies was 0.8 eV off."}, "notes": ["Charges from +1 to −3 were calculated, in a supercell of 72 atoms whose images lie 9.8 Å apart. There, at one mean-value k-point, away from Γ, VASP relaxed 15 defect structures with PBEsol, and then, with r²SCAN, the best at each charge that the defect held. A relaxation stops, often at its first step in the second functional, once it is predicted to gain under 4 meV more in the first or 8 meV in the second, and that gain is counted. One that runs out of steps may have up to 50 meV left. The size correction (after Kumagai and Oba) uses a static permittivity of 12.2 to 13.9 by axis.", "The remaining notes are on the crystal's structure and ground state.", "The gap in r²SCAN is typically 20 to 30% too narrow, by our tests."], "caution": "Some of these results are doubtful; see the notes after them.", "structure": {"cell": {"a": 6.901, "c": 11.206}, "sites": [["Ba", "4a", 0, 0, 0.25], ["Sr", "8h", 0.1688, 0.6688, 0], ["Al", "4b", 0, 0.5, 0.25], ["O", "16l", 0.1385, 0.6385, 0.3535], ["F", "4c", 0, 0, 0]], "relaxed_in": "r²SCAN", "starting_structure": "a calculated one from the Materials Cloud three-dimensional crystals database, as copied in the data set Massive Atomic Diversity"}, "values": {"host_band_gap_eV": 6.12, "stable_charges": [1], "further_charges_may_be_stable": true, "transition_levels": [], "formation_energy_with_fermi_level_at_valence_band_top_eV": {"+1": -3.52}, "formation_energy_with_fermi_level_in_mid_gap_eV": -0.46, "growth_for_these_energies": {"favours_the_defect": "most", "chemical_potentials_from_elements_at_0_K_eV": {"Si": -0.49, "Al": -1.05}, "in_equilibrium_with": ["solid BaSi from the Materials Project", "solid SrF₂ from the Materials Project", "solid SrO from the Materials Project", "solid BaSrSiO₄ (structure by analogy)"]}}, "ground_state": {"method": "r²SCAN", "program": "our DFT code", "energy_above_hull_meV_per_atom": 0, "magnetic_order": "none"}, "notes_on_the_results": {"notes": ["Aligned by the mean electrostatic potential, HSE06's valence-band top lies 0.78 eV below r²SCAN's, and its conduction-band bottom 0.18 eV above r²SCAN's, whose gap is 5.16 eV with the supercell's settings. Unless it is said below, a deep level stays put while those edges move, so its depth changes by that edge's shift.", "At a charge of +1, it has 4 O at 1.65 Å, where Al had 4 O at 1.78 Å. At a charge of −1, it has 3 O at 1.74 Å, where Al had 4 O at 1.78 Å (of which 1 O is now 2.49 Å away), and lies 0.4 Å off the site.", "These further numbers aren't settled. A state at a charge of 0 isn't counted, since a carrier might trap itself more deeply. If it is counted, then by r²SCAN's own states, at +1, 0, −1, −2 and −3, the metastable (+1/0) lies 0.00 eV below the conduction-band bottom. A carrier in a wide orbital is counted from its band edge there, and moves with it from r²SCAN to HSE06. The energy of an electron in a wide orbital depends on the cell. At its one k-point, the perfect crystal's lowest empty level lies 0.21 eV above the conduction-band bottom. At a charge of 0 the search for a trapped electron found one that is bound by 0.65 eV, but only 24% of it lies on its leading atom. The distortion that traps the electron costs 2.50 eV, so that its light would peak at 2.96 eV.", "At a charge of −1, but for the move of the conduction-band bottom to HSE06's, electrons are bound hardly more deeply than in the perfect crystal, if at all, and may lie on the host. So that charge isn't counted. Whether a charge more negative than +1 is stable isn't known, since that turns on an energy that this method can't give.", "These numbers aren't settled, and are only for information. With the Fermi level at the valence-band top, the formation energy came out at 7.95 eV at a charge of −1, 14.15 eV at −2 and 20.68 eV at −3. Counted from the valence-band top, the runs put the level (+1/−1) at 5.73 eV.", "F₂ and O₂ are taken as no richer than at 1000 K and 1 bar, and all else is at 0 K. With the Fermi level less than 3.52 eV above the valence-band top its energy is below zero, so it would form until it had pushed the Fermi level back.", "Only the nearest neighbours are listed, so longer bonds may be left out. HSE06 often makes so wide a gap too narrow, by a few tenths of an eV or, in the widest, by over 2 eV, so levels may lie further from one edge or both than is given, and one just inside the true gap may be missed. The edges' error also passes into the formation energies of charged states, and of those with a shallow or localised carrier."]}, "run_times": {"this_property": ["Our DFT code, r²SCAN single point (18 atoms, 32 k-points): 8 s on 4 vCPUs (AMD EPYC).", "Our DFT code, HSE06 single point with band energies (18 atoms, 3×3×3 k-mesh, bands at 2 k-points): 40 s on 16 vCPUs (AMD EPYC).", "Our DFT code, r²SCAN single point with band energies (18 atoms, 75 k-points, bands at 4 k-points): 9 s on 4 vCPUs (AMD EPYC).", "Our DFT code, r²SCAN DFPT Γ-point phonons, permittivity and Born charges with their ground state (18 atoms, 32 k-points, further k-points of its own for the field's response): 32 s on 16 vCPUs (AMD EPYC).", "pydefect, finite-size charge corrections, 23 runs: 2 to 4 s each on 4 vCPUs, summing to 63 s.", "Its runs, timed or not, include those on the perfect crystal, and any on an element, but not those behind its hull of competing phases."]}}